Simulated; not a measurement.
{"formula": "ErVO4", "space_group": "I4_1/a", "property": "Bader charges", "method": {"name": "r²SCAN, with Bader's analysis of the density", "program": "our DFT code", "known_error": "In our tests on ten compounds of lanthanides with 4f in the core, our DFT code's charge on the lanthanide was 0.03 to 0.08 e higher than VASP's, and no other element's differed by more."}, "notes": ["A Bader charge is not an oxidation state: in a salt it's usually smaller, and in an alloy it also counts how the atoms share the space.", "Our own script averages the atoms' charges, and gives any maximum of the density on a bond between two like atoms of a non-metal or metalloid to those atoms.", "The remaining notes are on the crystal's structure and ground state.", "The measured crystal that matches it was made under high pressure, and may be only metastable at normal pressure.", "A real form can lie above another if it is made at high pressure or temperature. DFT can also misrank two forms, as r²SCAN puts rutile above anatase, and hcp Co above bcc.", "Er is calculated as trivalent, with its 4f electrons held in the core, so their moment and levels are left out. Its PAW file is pslibrary's, regenerated with an added f projector that was set by agreement with VASP.", "The gap in r²SCAN is usually too narrow, but the 4f levels that are left out, above all Pr's and Tb's, can really lie inside a wide gap, and make the real one narrower still."], "structure": {"origin_choice": 2, "cell": {"a": 4.989, "c": 11.062}, "sites": [["Er", "4a", 0, 0.25, 0.125], ["V", "4b", 0, 0.25, 0.625], ["O", "16f", 0.1478, 0.0052, 0.294]], "relaxed_in": "r²SCAN", "starting_structure": "a measured one from the Crystallography Open Database"}, "values": {"mean_charges_e": {"Er": 2.29, "V": 2.31, "O": -1.15}, "mean_basin_volumes_Å3": {"Er": 12.1, "V": 6.8, "O": 12.5}}, "ground_state": {"method": "r²SCAN", "program": "our DFT code", "energy_above_hull_meV_per_atom": 22, "magnetic_order_without_4f_moments": "none"}, "notes_on_the_results": {"notes": ["The remaining notes are on the crystal's structure and ground state.", "The crystal lies 22 meV per atom above another structure of this formula, a measured one (COD 1527109) in space group I4_1/amd."]}, "run_times": {"this_property": ["Our DFT code, r²SCAN single point with Bader charges (12 atoms, 288 k-points): 19 s on 4 vCPUs (AMD EPYC)."]}}